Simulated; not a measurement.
{"property": "adsorption energy beyond DFT", "adsorbate": "AlMe2Cl", "adsorbate_name": "chlorodimethylaluminium", "adsorbate_formula": "C2H6AlCl", "surface": "bare Cu(100)", "series": ["Adsorption of the methylaluminium chlorides on bare Cu(100), changing the number of Cl", "Adsorption of compounds of Al on bare Cu(100), changing the ligands", "Adsorption of AlMe2Cl on bare Cu, changing the face"], "definition": "The energy of the slab with one adsorbate, less those of the relaxed clean slab and the free adsorbate, so that a negative one means binding. It has no zero-point, thermal or spin–orbit term.", "slab": "The slab was cut from the bulk crystal, with 4 atomic layers. The lowest 2 are held at the bulk's places. Its cell has 64 Cu, and one adsorbate on one side, which is 0.99 per nm².", "structures": "A value beyond DFT is from single points on r²SCAN+rVV10's lattice and structures, and not at its own minimum. The structure with the adsorbate is the lowest found in which it stays whole, from poses that learned potentials proposed. Its Cl is bonded to 1 Cu of the surface; its Al is bonded to 4 Cu of the surface; 1 of its C is bonded to 1 Cu of the surface.", "methods": {"RPA": "Exact exchange and the RPA's correlation on PBEsol's orbitals, with PAW, cutoffs of 570 eV for the orbitals and 200 eV for the response, and the DFT code's own corrections for that cutoff and for the mesh. It takes the whole slab, without spin, in a cell 22 Å high, with a shifted 2×2 mesh, and the free adsorbate in a box. The slab has Fermi–Dirac smearing of 0.1 eV.", "the functionals": "Plane-wave PAW DFT, with a dipole correction and Gaussian smearing of 0.2 eV, extrapolated to none. r²SCAN+rVV10 relaxed the slabs at a cutoff of 570 eV with a shifted 2×2 mesh, and their energies are single points with a shifted 4×4 mesh. rev-vdW-DF2 and vdW-DF2 each relaxed the lowest structure and its references again, with no search of its own (so a looser form may be lower in it) and with the slab scaled to its own lattice, at 510 eV (570 for vdW-DF2). The free adsorbate is in a box, at Γ with 0.01 eV of smearing, relaxed from a conformer that the learned potential OrbMol chose. The DFT code's cutoffs are the middle of a smooth edge, and its single points have its search for lower electronic states. The slab's runs have no spin."}, "known_errors": {"beyond DFT": "This sort of face and adsorbate is unchecked against measurements. Against 16 measured energies of NH₃ and small organic molecules on Cu, Ag, Au and Pt, RPA erred by 0.12 eV (18%) on average, and missed our marks for changes between like cases; r²SCAN+rVV10 erred by 0.22 eV (31%) in the same cases. In tests of convergence alone, a finer mesh or a higher response cutoff moved the RPA by 0.01 eV (1%) on average.", "the functionals": "Against 16 measured energies of NH₃ and small organic molecules on Cu, Ag, Au and Pt, r²SCAN+rVV10 failed our check. It missed them by 0.22 eV on average (31% of their mean), always binding too strongly, and changes between like cases by 0.22 eV (42%). The other methods' errors in the energies were 11% in rev-vdW-DF2, 34% in vdW-DF2 and 55% in RPBE (4 cases). None of those adsorbates had Al or Cl. Against the RPA on its own structures, on Cu, Ru, Mo and TiN, r²SCAN+rVV10 bound molecules more strongly by 0.42 eV on average (44%, in 38 cases), and atoms and radicals by 0.45 eV (12%, in 17). rev-vdW-DF2 did so by 21% and 13%. In 70 random cases, two searches that were at least as thorough as this one differed by over 0.05 eV in five (by up to 1.2 eV, or about 50%), and in a sixth only one of them found a minimum with the molecule whole. So a lower structure is missed in a few per cent or more. In 25 cases, 1.3 to 2 times the area moved the energy by 0.02 eV on average (1%), and 0.19 at most. On ten metallic faces two more held layers moved CO's and O's energies by 0.06 eV on average (2%), and by 0.13 at most."}, "notes": ["The energies count from a single molecule, but its vapour can be largely dimers or larger clusters, from which it would bind less strongly."], "adsorption_energy_eV": {"RPA": -0.86, "r²SCAN+rVV10": -1.54, "rev-vdW-DF2": -1.15, "vdW-DF2": -0.63}, "agreement": "All the methods agree on the sign.", "structure": {"about": "In Å, from the slab's nearest atom, with z along the outward normal.", "cell_ang": [[10.07, 0.0, 0.0], [0.0, 10.07, 0.0], [0.0, 0.0, 26.0]], "adsorbate": ["Al -1.21 1.28 1.87", "C -0.06 -0.31 2.35", "H 0.44 0.13 3.22", "H 0.76 -0.81 1.81", "H -0.73 -1.10 2.69", "C -2.78 1.50 3.03", "H -2.45 1.53 4.08", "H -3.49 0.68 2.92", "H -3.32 2.43 2.83", "Cl 0.19 3.05 2.22"], "nearest_atoms_of_the_slab": ["Cu 0.00 0.00 0.00", "Cu 0.03 2.57 -0.09", "Cu -2.49 2.50 -0.17", "Cu -2.51 0.04 -0.18", "Cu 0.03 -2.53 -0.19", "Cu 2.58 0.02 -0.18", "Cu 0.03 5.08 -0.16", "Cu 2.55 -2.50 -0.18", "Cu 2.58 2.54 -0.17", "Cu -5.00 2.54 -0.18", "Cu -5.01 0.02 -0.18", "Cu -2.49 -2.50 -0.18", "Cu 1.27 -1.21 -1.88", "Cu -1.19 1.28 -1.87"]}, "run_times": ["the RPA on PBEsol's orbitals, in the DFT code (74 atoms): 176 s on one H100.", "the RPA on PBEsol's orbitals, in the DFT code (64 atoms): 145 s on one H200.", "the RPA on PBEsol's orbitals, for the free adsorbate, in the DFT code (10 atoms): 28 s on one H100."]}